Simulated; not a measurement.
{"formula": "ZrMoO5", "space_group": "C2/c", "property": "Seebeck coefficient against doping and temperature", "of": {"carriers": "electrons"}, "method": {"name": "Boltzmann equation at a constant relaxation time, on HSE06's bands with spin–orbit coupling, as our own script fitted them to its levels and r²SCAN's", "program": "The DFT code and BoltzTraP2 26.3.1", "known_error": "In our only tests with gaps over 1 eV in r²SCAN, on three oxides and TiCoSb, whose gaps reach 2.2 eV, it fell short of all 14 measured coefficients, typically by a third."}, "notes": ["BoltzTraP2 interpolated the bands from 469 k-points that symmetry leaves distinct, and misses further points near the edges by about 2 meV.", "Each mass is that of one parabolic band with as many electrons and the same conductivity or Seebeck coefficient.", "The values without an axis are for grains of all orientations side by side. In so low a symmetry the axes are the conductivity's principal ones, which are found anew at each doping and temperature.", "While one sign of carrier conducts, the coefficient depends on how the relaxation time changes with energy, and not on its length. The second set of values has scattering in proportion to the density of states, which in doped crystals missed measurements by more, nearly always falling short, and sometimes had the wrong sign.", "Doping only moves the Fermi level in the static crystal's bands, which is crude at 10²¹ per cm³. Phonon drag and polarons are left out, and whether the crystal can be so doped or so heated isn't calculated.", "The remaining notes are on the crystal's structure and ground state.", "The gap in r²SCAN is typically 20 to 30% too narrow, by our tests."], "structure": {"cell": {"a": 8.261, "b": 8.178, "c": 7.812, "beta": 119.01}, "sites": [["Zr", "4a", 0, 0, 0], ["Mo", "4e", 0, 0.385, 0.25], ["O", "4e", 0, 0.9515, 0.25], ["O", "8f", -0.0128, 0.2568, 0.062], ["O", "8f", 0.2016, 0.5059, 0.3435]], "relaxed_in": "r²SCAN", "starting_structure": "a calculated one from the Alexandria database"}, "values": {"net_doping_per_cm3": [1e+18, 1e+19, 1e+20, 1e+21], "seebeck_coefficient_microvolt_per_K": {"300 K": [-529, -333, -156, -60], "600 K": [-640, -443, -253, -103], "900 K": [-703, -505, -310, -134]}, "seebeck_coefficient_with_scattering_by_density_of_states_microvolt_per_K": {"300 K": [-466, -272, -100, -4], "600 K": [-560, -362, -172, -24], "900 K": [-620, -422, -227, -55]}, "seebeck_coefficient_by_axis_microvolt_per_K": {"best conducting": {"300 K": [-532, -336, -159, -66], "600 K": [-647, -449, -260, -109], "900 K": [-709, -511, -316, -138]}, "second": {"300 K": [-525, -328, -149, -32], "600 K": [-620, -422, -230, -74], "900 K": [-679, -481, -286, -114]}, "third": {"300 K": [-523, -327, -153, -68], "600 K": [-644, -446, -258, -110], "900 K": [-709, -511, -317, -140]}}, "conductivity_over_relaxation_time_1e18_per_ohm_m_s": {"300 K": [0.024, 0.24, 2.3, 18], "600 K": [0.021, 0.2, 2.0, 15], "900 K": [0.016, 0.16, 1.6, 12]}, "conductivity_over_relaxation_time_by_axis_1e18_per_ohm_m_s": {"best conducting": {"300 K": [0.043, 0.43, 4.1, 35], "600 K": [0.038, 0.38, 3.7, 31], "900 K": [0.031, 0.31, 3.0, 25]}, "second": {"300 K": [0.018, 0.18, 1.7, 10], "600 K": [0.014, 0.14, 1.3, 8.1], "900 K": [0.0098, 0.098, 0.94, 6.4]}, "third": {"300 K": [0.011, 0.11, 1.0, 8.7], "600 K": [0.0095, 0.094, 0.91, 7.5], "900 K": [0.0077, 0.076, 0.75, 6.1]}}, "fermi_level_above_the_conduction_band_bottom_eV": {"300 K": [-0.09, -0.03, 0.05, 0.21], "600 K": [-0.25, -0.13, 0.0, 0.18], "900 K": [-0.44, -0.26, -0.08, 0.14]}, "conductivity_mass_in_electron_masses": {"300 K": [1.2, 1.2, 1.2, 1.6], "600 K": [1.4, 1.4, 1.4, 1.8], "900 K": [1.7, 1.7, 1.8, 2.3]}, "seebeck_mass_in_electron_masses": {"300 K": [1.3, 1.3, 1.4, 2.0], "600 K": [1.6, 1.6, 1.6, 1.9], "900 K": [1.7, 1.7, 1.7, 1.7]}, "highest_power_factor_over_relaxation_time_1e10_W_per_m_K2_s": {"300 K": 6.8, "600 K": 18, "900 K": 24}, "doping_at_that_power_factor_per_cm3": {"300 K": 7e+20, "600 K": 5e+20, "900 K": 6e+20}, "seebeck_coefficient_at_that_power_factor_microvolt_per_K": {"300 K": -72, "600 K": -138, "900 K": -172}, "with_a_coefficient_of_at_least_100_microvolt_per_K": {"highest_power_factor_over_relaxation_time_1e10_W_per_m_K2_s": {"300 K": 6.1}, "doping_at_that_power_factor_per_cm3": {"300 K": 3e+20}, "seebeck_coefficient_at_that_power_factor_microvolt_per_K": {"300 K": -101}}, "gap_of_these_bands_eV": 3.58}, "ground_state": {"method": "r²SCAN", "program": "dft", "energy_above_hull_meV_per_atom": 88, "magnetic_order": "none"}, "notes_on_the_results": {"notes": ["The bands are r²SCAN's, corrected by a fit to HSE06's own levels at 39 k-points. Near the edges the fit misses a point that is left out of it by about 2 meV, on average.", "The bands have a gap of 3.58 eV, against a gap of 2.49 eV in r²SCAN with spin–orbit coupling.", "Within 0.3 eV of their bottom, the conduction bands have minima at Γ (one valley) and at the zone-boundary point k = (0, 1, 0) (one valley, 0.14 eV higher). Here k is in the reciprocal axes of the conventional cell. Valleys with a barrier of under 15 meV between them count as one.", "The highest power factor is sought among the dopings of 10¹⁷ to 10²¹ per cm³ that give the coefficient the carriers' own sign, and leave the Fermi level within 0.5 eV of the gap. At 300 K its coefficient is under 100 μV/K in size, so the carriers' own conduction of heat would leave a poor thermoelectric."]}, "run_times": {"this_property": ["r²SCAN+SOC single point with band energies, 8 runs (14 atoms, 45 k-points): from 11 s (bands at 8 k-points) to 39 s (bands at 121 k-points) on 16 vCPUs (AMD EPYC), summing to 3.5 min.", "Gaussian-process model of a hybrid's correction to the bands, 3 runs: 2 to 4 s each on 4 vCPUs (AMD EPYC), summing to 9 s.", "HSE06+SOC single point with band energies, 2 runs (14 atoms, 18 k-points, light settings): 50 s (bands at 13 k-points) and 87 s (bands at 18 k-points) on 16 vCPUs (AMD EPYC).", "BoltzTraP2, band interpolation and Boltzmann transport (14 atoms, 9 bands, 469 irreducible k-points): 6 s on 4 vCPUs (AMD EPYC).", "BoltzTraP2, band interpolation and search for valleys (14 atoms, 9 bands, 469 irreducible k-points): 4 s on 4 vCPUs (AMD EPYC).", "Together these used 95 vCPU-minutes."]}}